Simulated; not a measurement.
{"formula": "V4InC2S", "space_group": "P-6m2", "property": "optical response and colour of a metal", "method": {"name": "r²SCAN", "program": "dft", "known_error": "In our tests on 21 metals, its reflectance near 633 nm missed the measured one by 4 percentage points in the median, but by 19 to 28 in copper, TiN and AuAl₂, and in an earlier test by 38 in VN."}, "notes": ["The spectrum is that of independent particles, without local fields or spin–orbit coupling. The free electrons' damping isn't calculated, but taken as 0.1 eV. The transitions between bands are smeared by 0.1 eV, and their lifetimes, which would smooth peaks and dips, are left out.", "A reflectance is a flat surface's at normal incidence, and the colour is that of its mirror reflection in daylight. They and ε are means over polarisations. The film is free-standing and has that mean ε, and the sunlight is AM1.5G. The sphere is far smaller than the wavelength, and a value for a range is a mean over photon energy.", "These are the figures of the magnetic order that is given, and can change much with that order. The plasma energy and colour can be far off if the moments are false.", "The lowest plasmon is taken as the first energy at which ε₁ rises through zero with an ε₂ under 2, or under 5 if that zero is sharp. The strongest peak of energy loss can lie far higher. Over 8 eV ε₁ often grazes zero, so the plasmon can be many eV wide, and another zero could have counted. Its energy hasn't been tested against measurement."], "caution": "The crystal's structure or ground state is in some doubt; see the notes after the results.", "structure": {"cell": {"a": 3.058, "c": 12.057}, "sites": [["V", "2g", 0, 0, 0.3653], ["V", "2h", "1/3", "2/3", 0.1933], ["In", "1a", 0, 0, 0], ["C", "2i", "2/3", "1/3", 0.2737], ["S", "1d", "1/3", "2/3", 0.5]], "relaxed_in": "r²SCAN", "starting_structure": "a calculated one from the Open Quantum Materials Database"}, "values": {"unscreened_plasma_energy_of_free_electrons_eV": 3.69, "least_unscreened_plasma_energy_over_polarisations_eV": 2.48, "polarisation_of_plasmon_and_onset": "across c", "lowest_plasmon_eV": 18.38, "interband_onset_eV": null, "reflectance_percent": {"450 nm": 51, "550 nm": 48, "633 nm": 52, "650 nm": 52}, "permittivity_at_633_nm": {"ε1": 1.8, "ε2": 19}, "interband_ε2": {"0.5 eV": 71, "0.75 eV": 45, "1 eV": 40, "1.25 eV": 26, "1.5 eV": 24, "2 eV": 18, "3 eV": 14, "5 eV": 13}, "colour_CIELAB": {"L*": 75, "a*": 2, "b*": -1, "C*": 2}, "sunlight_absorbed_by_an_opaque_piece_percent": 44, "daylight_through_a_10_nm_film_percent": 25, "width_of_hyperbolic_range_eV": 0.0, "absorption_of_a_small_sphere_in_water_um2_per_um3": {"400 to 700 nm": 14, "700 to 1350 nm": 5.6}, "mean_interband_ε2_from_800_to_2500_nm": 39}, "ground_state": {"method": "r²SCAN", "program": "dft", "energy_above_hull_meV_per_atom": 64, "magnetic_order": "ferromagnetic", "kind_of_order_is_decided_in_this_method": false}, "notes_on_the_results": {"notes": ["The free electrons' plasma energy is 3.69 eV (4.2 across c and 2.5 along c). The plasmon is given for light polarised across c, where the crystal conducts best. That polarisation's ε₁ first rises through zero at 1.33 eV, but with an ε₂ of 22 that is too damped to count as a plasmon. The lowest zero that is sharp, or has little loss, is the plasmon at 18.38 eV.", "Up to 8 eV, the mean ε₂ of the transitions between bands has local peaks of 15 at 4.2 eV and 17 at 5.6 eV. For light polarised across c, the ε₂ of the transitions between bands is already over 1 at 0.3 eV, the lowest energy that is looked at, so no onset is given. A clear window, in which it stays under 1 just above the plasmon, is looked for only where the plasmon lies under 5 eV.", "At 633 nm, by axis, ε is 4.0 + 19i across c and −2.5 + 19i along c. Depending on the polarisation, it reflects 50% across c and 56% along c, a contrast of 6 points.", "Between 0.5 and 5 eV, a small sphere of it in water absorbs with its most prominent peak at 3.21 eV, where its cross-section for each volume is 27 μm² per μm³ and ε is −0.75 + 10i for the polarisation that absorbs most. By 5 eV that cross-section has risen further, to 37. The sphere's plasmon needs ε₁ near −3.5 and a small ε₂.", "From 2.57 eV to 3.30 eV, ε₁ is negative for one polarisation and positive for another, and that is the widest of several such stretches. But to count as hyperbolic it has to be larger in size than ε₂ in both, and no such range is 0.05 eV wide. Within that stretch it comes nearest at 2.66 eV, where ε is 2.6 + 17i across c and −2.9 + 19i along c.", "The remaining notes are on the crystal's structure and ground state.", "The magnetic order is undecided, since the lowest states are too close to rank with confidence. DFT often gives a metal weak moments that the real one lacks, so this one's may not be real."]}, "run_times": {"this_property": ["r²SCAN single point with independent-particle optics (8 atoms, 1,024 k-points, 94 bands, k·p interpolation between the k-points, spin-polarised): 2.1 min on 4 vCPUs (AMD EPYC)."]}}